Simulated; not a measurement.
{"formula": "K2U3O8(IO3)4", "space_group": "P-1", "property": "surface energy and band edges", "of": {"face": "(0 1 1)", "termination": "K, with O at 0.87 Å beneath it as cut"}, "method": {"name": "r²SCAN on a slab, with HSE06 for the band edges that are marked so", "program": "dft", "known_error": "In our tests on ten faces, ionisation energies were on average 0.4 eV off in HSE06 and 0.8 in r²SCAN, and up to 1.1 and 1.7 too low (MgO), and seven faces' affinities 0.3 and 0.4 eV off on average, and up to 0.9 and 1.2; the surface energy is untested."}, "notes": ["The cut isn't flat, but goes round some atoms.", "The cut breaks 9.4 K–O (2.72 to 3.00 Å) bonds per nm², for the two new faces together.", "The slab is bare and stoichiometric. A learned potential (PET-OMat) chose its cut and starting positions, from which r²SCAN relaxed it, with its middle held. A reconstruction may have been missed.", "The remaining notes are on the crystal's structure and ground state.", "Where empty 5f levels set the gap, that in r²SCAN can be far narrower than a hybrid functional's, and we haven't tested it against measurement.", "With spin–orbit coupling a gap in r²SCAN is usually too narrow, so it needn't be nearer the real one than the gap without."], "values": {"surface_energy_J_per_m2": 0.24, "ionisation_energy_eV": 5.53, "electron_affinity_eV": 3.17, "ionisation_energy_hse06_eV": 6.36, "electron_affinity_hse06_eV": 2.31, "gap_at_face_eV": 2.36, "tensile_surface_stress_averaged_over_directions_N_per_m": -0.1, "outer_atoms_move_out_from_slab_middle_A": {"K": -0.3}}, "structure": {"cell": {"a": 7.058, "b": 7.879, "c": 9.078, "alpha": 92.89, "beta": 105.37, "gamma": 91.31}, "sites": [["K", "2i", 0.25, 0.603, 0.8376], ["U", "1a", 0, 0, 0], ["U", "2i", 0.4503, 0.0843, 0.8074], ["I", "2i", 0.123, 0.797, 0.3786], ["I", "2i", 0.2923, 0.3471, 0.4357], ["O", "2i", 0.0432, 0.2832, 0.4405], ["O", "2i", 0.0472, 0.2149, 0.0816], ["O", "2i", 0.0855, 0.5919, 0.2798], ["O", "2i", 0.1077, 0.1052, 0.7099], ["O", "2i", 0.2267, 0.9044, 0.2361], ["O", "2i", 0.3088, 0.9858, 0.9856], ["O", "2i", 0.347, 0.5283, 0.5719], ["O", "2i", 0.4269, 0.1878, 0.558], ["O", "2i", 0.4282, 0.8692, 0.7246], ["O", "2i", 0.4697, 0.302, 0.8857]], "relaxed_in": "r²SCAN", "starting_structure": "a measured one from the Crystallography Open Database", "slab": {"atoms": 87, "thickness_A": 17.0, "surface_cell": {"a": 7.06, "b": 12.32, "gamma": 79.6}}}, "ground_state": {"method": "r²SCAN", "program": "dft", "energy_above_hull_meV_per_atom": 0, "magnetic_order": "none"}, "notes_on_the_results": {"notes": ["The band edges in HSE06 rest on its gap for the crystal, of 4.05 eV. Spin–orbit coupling, which is left out, may narrow this gap, as it does those of UO₃'s forms by 0.4 to 1.0 eV (Wei et al., 2025). Without it, HSE06's gaps for four of those are 0.3 to 1.3 eV wider than the measured ones. A uranyl group also absorbs light from about 2.5 eV (Skrodzki et al., 2018, Sci. Rep. 8, 11629), by an excitation within the group, which a band gap leaves out.", "The values leave out spin–orbit coupling, which takes the crystal's gap from 2.36 to 1.91 eV, and can move both band edges."]}, "run_times": {"this_property": ["The learned potential PET-OMat, first guess at the structure, which DFT may not use (29 atoms): 15 s on 4 vCPUs (AMD EPYC).", "The learned potential PET-OMat, screening and relaxations of candidate slabs, 4 runs: from 3.2 min (at most 128 atoms, 1 face) to 22 min (at most 128 atoms, 16 faces) on 16 vCPUs (AMD EPYC), summing to 38 min.", "r²SCAN relaxation in a fixed cell, 6 runs (cell with vacuum): from 36 s (58 atoms, 9 k-points, 10 steps) to 2.0 min (87 atoms, 6 k-points, 7 steps) on 16 vCPUs, summing to 8.9 min.", "r²SCAN single point, 12 runs: from 6 s (29 atoms, 30 k-points) to 2.6 min (58 atoms, 4 k-points, cell with vacuum) on 16 vCPUs, summing to 8.7 min.", "r²SCAN single point with band energies, 4 runs: from 5 s (29 atoms, 24 k-points, bands at 1 k-point) to 2.2 min (87 atoms, 6 k-points, bands at 17 k-points, cell with vacuum) on 16 vCPUs, summing to 5.1 min.", "r²SCAN single point with band energies (29 atoms, 18 k-points, bands at 1 k-point): 27 s on 4 vCPUs (Intel Xeon).", "HSE06 single point with band energies (29 atoms, 24 k-points, bands at 4 k-points): 5.4 min on 32 vCPUs (Intel Xeon).", "HSE06 single point, 3 runs (58 atoms, cell with vacuum): from 34 min (2 k-points) to 2.2 h (4 k-points) on 16 vCPUs (Intel Xeon), summing to 4.9 h.", "Together these used 97 vCPU-hours.", "These runs were for 3 cuts of its faces together."]}}